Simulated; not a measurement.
{"formula": "Pt8Cu2Ga", "space_group": "C2/m", "property": "orbital make-up of the electronic states", "method": {"name": "r²SCAN, with Löwdin's projections of the states", "program": "our DFT code", "known_error": "In our tests on 61 crystals, our DFT code and VASP agreed within 0.05 eV on a centre and 1 point on a share nine times in ten, but another choice of orbitals often changes a share by 10 to 60% of itself, and typically moves a centre by 0.1 eV, or by 0.3 for an early metal's d and 0.7 for a metal's p."}, "notes": ["Our DFT code projects the states on free atoms' orbitals, made orthogonal by Löwdin's method, and our own script averages over energy, so counts and shares are approximate.", "A shell's centre is the mean energy of the middle 80% of its filled states, over all its element's atoms, and its marks are the means around their 10% and 90% points. Its count includes its share of the bonds, so a formally empty shell has one too.", "Energies are from the Fermi level, and states are counted down to −12 eV, or −17 for Ga 4s and Ga 4p. A shell may have gaps between its marks, so its centre is a mean and needn't be a level. Weight in a distant band can pull a mark far out, and the centre too.", "Densities of states are of both spins, and are converged to about 5%, except beside narrow peaks and in dips. Those at the Fermi level are averaged over about 0.1 eV, so beside a steep edge they take in its tail.", "The rest of the states lies in shells that aren't named, such as most elements' outer s, or in no orbital, as between the atoms. Most metals' empty p shells aren't projected on, so their neighbours' counts and shares take in part of that weight.", "These states are calculated without spin–orbit coupling, which would split Pt 5d."], "values": {"filled_shells": {"Pt 5d": {"electrons_per_atom": 9.0, "centre_eV": -3.41, "lower_mark_eV": -6.0, "upper_mark_eV": -0.8}, "Cu 3d": {"electrons_per_atom": 9.7, "centre_eV": -2.35, "lower_mark_eV": -4.1, "upper_mark_eV": -1.0}, "Ga 4s": {"electrons_per_atom": 1.2, "centre_eV": -7.8, "lower_mark_eV": -10.0, "upper_mark_eV": -2.2}, "Ga 4p": {"electrons_per_atom": 2.2, "centre_eV": -4.99, "lower_mark_eV": -7.8, "upper_mark_eV": -1.6}}, "states_at_the_fermi_level_per_eV_per_atom": 0.68, "mean_states_per_eV_per_atom_in_ranges_from_the_fermi_level": {"−1.5 to 0 eV": 1.23, "−0.3 to 0 eV": 0.83, "0 to 0.3 eV": 0.67, "0 to 1.5 eV": 0.43}, "shares_at_the_fermi_level_percent": {"Pt 5d": 83, "Cu 3d": 6, "Ga 4p": 2, "Ga 4s": 1, "the rest": 8}, "states_at_the_fermi_level_per_eV_per_atom_of_its_element": {"Pt 5d": 0.78, "Cu 3d": 0.24, "Ga 4s": 0.051, "Ga 4p": 0.16}}, "structure": {"cell": {"a": 13.861, "b": 3.93, "c": 6.104, "beta": 105.4}, "sites": [["Pt", "4i", 0.0949, 0, 0.4479], ["Pt", "4i", 0.1804, 0, 0.9161], ["Pt", "4i", 0.3603, 0, 0.8088], ["Pt", "4i", 0.4523, 0, 0.2731], ["Cu", "4i", 0.2735, 0, 0.3645], ["Ga", "2a", 0, 0, 0]], "relaxed_in": "r²SCAN", "starting_structure": "a calculated one from the Alexandria database"}, "ground_state": {"method": "r²SCAN", "program": "our DFT code", "energy_above_hull_meV_per_atom": 53, "magnetic_order": "none"}, "notes_on_the_results": {"notes": ["Within 1.5 eV of the Fermi level the density of states, per eV and atom and averaged over about 0.1 eV, is highest (1.63) at −1.40 eV. Within 1.5 eV of the Fermi level it is lowest (0.31) at the upper end of that range."]}, "run_times": {"this_property": ["Our DFT code, r²SCAN single point with density of states (11 atoms, 600 k-points, 3,179-point k-mesh for the density of states): 2.4 min on 16 vCPUs (Intel Xeon)."]}}